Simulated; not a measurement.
{"material": "Pt(111) on SiO₂(110) (rutile structure)", "family": "metal films on oxides and halides", "design": {"metal": "Pt(111)", "substrate": "r-SiO2(110)"}, "interface": "Pt(111) on SiO₂(110) (rutile structure)", "metal_structure": "fcc", "model": "A clean film on a clean face, at 0 K. It is strained to a common cell with at least six of its atoms to a layer, and never to a smaller one or a multiple of that, even where the two lattices match, so it usually meets the face at many different sites. The work of adhesion is the work to part them, or twice the metal's surface energy if that is less. The contact angle follows from it by the Young–Dupré equation.", "method": "r²SCAN+rVV10 with PAW at 450 eV, in the DFT code. The learned potential PET-MAD searched for the face's reconstruction and the film's placing, and DFT relaxed the lowest that it found, with the ceramic's lower half held and the film's outer layers rigid. There is no dipole correction. The ceramic's surface energy is the mean for slabs of six and of seven layers, which give 1.68 and 1.69 J/m², by r²SCAN+rVV10, with its own PAW datasets and a smooth cutoff centred on 540 eV. Those two had every atom free, 0.05 eV of smearing and a dipole correction. Each material's crystal, the ceramic's surface energy, the metal's and an insulator's band edges were calculated once beforehand, and aren't among this design's timed runs. The crystals and edges are from the DFT code, and a surface energy whose method isn't given above is from the DFT code.", "check_against_measurements": {"summary": "The work of adhesion was compared with published wetting, mostly read at second hand (Harding 1970, Ogino 1973, Li 1992, Gladkikh 2015, and others). Nearly all is of liquid drops, whose works were divided by 0.78, the median ratio of the liquids' measured tensions to the calculated surface energies. On 46 pairs, changes were 0.73 J/m² off, against 0.84 for predicting none, but changes of substrate alone were no better than predicting none, and Fe, Co and Ni on silica came out about 1 J/m² too low. So the least change is supported only for a change of metal. A single contact angle, fitted to all pairs, does better, at 0.60. Pairs that reacted in the laboratory were left out, though some are allowed here, such as Ti on MgO. The angle was not scored, and the height and the barrier are unchecked. Three pairs that were found later, on Y₂O₃ and BaTiO₃, were missed by 0.4 to 0.6 J/m², and leave those figures nearly as they are. Only 16 of the listed crystals were compared, so the rest are unchecked, as are films of Sb, Bi and compounds.", "properties": {"work of adhesion": {"bar": "missed, with an error in a change of 0.73 J/m² where at most 0.45 was allowed, and 73% of signs right where 80% were needed", "least_change_taken_as_resolved": "0.8 J/m²"}}, "failed": {"a work of adhesion's change between two substrates": "an error in a change of 0.68 J/m², against a bar of 0.45 and 0.60 for predicting no change"}}, "caution": "Some of these results are doubtful; see the notes after them.", "work_of_adhesion_J_per_m2": 0.91, "work_to_part_J_per_m2": 0.91, "work_to_part_before_sides_relax_J_per_m2": 2.19, "work_to_part_by_PET_MAD_J_per_m2": 0.37, "given_back_as_sides_relax_J_per_m2": {"film": 0.27, "ceramic": 1.0}, "contact_angle_degrees": 124, "metal_surface_energy_J_per_m2": 2.1, "ceramic_surface_energy_mean_of_both_faces_J_per_m2": 1.68, "first_layer_above_highest_ceramic_atom_angstrom": 2.01, "first_layer_to_nearest_ceramic_atom": {"Pt–O": {"least_angstrom": 2.14, "mean_angstrom": 2.66, "film_atoms": 12, "film_atoms_near_the_least": 5, "near_means_within_angstrom": 0.35}, "Pt–Si": {"least_angstrom": 2.47, "mean_angstrom": 3.35, "film_atoms": 12, "film_atoms_near_the_least": 2, "near_means_within_angstrom": 0.35}}, "in_the_top_angstrom_of_a_cell_of_the_bare_face": "1 O and 1 Si", "area_angstrom2": 78.8, "film_principal_strains": [0.0568, -0.0693], "angle_as_laid_between_film_shortest_in_plane_bond_and_face_shortest_repeat_degrees": 9.7, "k_mesh": [3, 3, 1], "electron_barrier_with_HSE06_edges_eV": 4.48, "ceramic_HSE06_gap_on_its_mesh_eV": 7.74, "barrier_range_over_the_middle_atoms_eV": 2.62, "barrier_definition": "The bulk's HSE06 conduction edge, lined up on the electrostatic potential at the slab's middle atoms, less the slab's r²SCAN+rVV10 Fermi level. The range is the span of those atoms' line-ups. That span is between single sites of a thin, relaxed slab, and isn't the mean's error. In 173 test designs the innermost atoms alone moved the mean by at most about 0.25 eV.", "bulk_HSE06_and_r2SCAN_edges_seconds_on_16_CPUs": 4, "crystals": ["SiO₂ is indexed in P42/mnm, with a = 4.175 Å, c = 2.668 Å, as DFT relaxed it. It started from the Crystallography Open Database's entry 9005796, which PET-MAD relaxed first."], "structure_relaxed_by_PET_MAD": {"cell_angstrom": [[-5.905, -5.336, 0.0], [5.905, -8.004, 0.0], [0.0, 0.0, 28.343]], "elements": ["O", "O", "O", "O", "O", "Si", "Si", "Si", "Si", "Si", "O", "O", "O", "O", "O", "O", "O", "O", "O", "O", "Si", "Si", "Si", "Si", "Si", "O", "O", "O", "O", "O", "O", "O", "O", "O", "O", "Si", "Si", "Si", "Si", "Si", "O", "O", "O", "O", "O", "O", "O", "O", "O", "O", "Si", "Si", "Si", "Si", "Si", "O", "O", "O", "O", "O", "O", "O", "O", "O", "O", "Si", "Si", "Si", "Si", "Si", "O", "O", "O", "O", "O", "O", "O", "O", "O", "O", "Si", "Si", "Si", "Si", "Si", "O", "O", "O", "O", "O", "Pt", "Pt", "Pt", "Pt", "Pt", "Pt", "Pt", "Pt", "Pt", "Pt", "Pt", "Pt", "Pt", "Pt", "Pt", "Pt", "Pt", "Pt", "Pt", "Pt", "Pt", "Pt", "Pt", "Pt", "Pt", "Pt", "Pt", "Pt", "Pt", "Pt", "Pt", "Pt", "Pt", "Pt", "Pt", "Pt", "Pt", "Pt", "Pt", "Pt", "Pt", "Pt", "Pt", "Pt", "Pt", "Pt", "Pt", "Pt"], "positions_angstrom": [[2.952, -5.339, 5.5], [-2.952, -8.007, 5.5], [-2.952, -5.339, 5.5], [-2.952, -2.671, 5.5], [2.952, -8.007, 5.5], [2.953, -4.005, 6.499], [-2.952, -6.673, 6.499], [-2.952, -4.005, 6.499], [2.953, -9.341, 6.499], [2.953, -6.673, 6.499], [1.089, -4.004, 6.539], [-4.816, -6.672, 6.539], [1.089, -12.008, 6.539], [1.089, -9.34, 6.539], [1.089, -6.672, 6.539], [-1.088, -9.34, 6.538], [-1.088, -6.672, 6.538], [-1.088, -4.004, 6.538], [-1.088, -1.336, 6.538], [4.817, -6.672, 6.538], [0.0, -10.674, 6.781], [0.0, -8.006, 6.781], [0.0, -5.338, 6.781], [0.0, -2.67, 6.781], [0.0, -0.002, 6.781], [2.953, -5.337, 7.809], [-2.952, -8.004, 7.809], [-2.952, -5.337, 7.809], [-2.952, -2.669, 7.809], [2.953, -8.004, 7.809], [-0.0, -10.672, 8.478], [-0.0, -8.004, 8.478], [-0.0, -5.336, 8.478], [-0.0, -2.668, 8.478], [-0.0, -0.001, 8.478], [-0.0, -9.338, 9.617], [-0.0, -6.67, 9.617], [-0.0, -4.002, 9.617], [-0.0, -1.334, 9.617], [0.0, -12.006, 9.617], [-1.806, -9.338, 9.617], [-1.806, -6.67, 9.617], [-1.806, -4.002, 9.617], [4.099, -9.338, 9.617], [4.099, -6.67, 9.617], [1.806, -4.002, 9.617], [-4.099, -6.67, 9.617], [-4.099, -4.002, 9.617], [1.806, -9.338, 9.617], [1.806, -6.67, 9.617], [2.952, -5.336, 9.617], [-2.952, -8.004, 9.617], [-2.952, -5.336, 9.617], [-2.952, -2.668, 9.617], [2.952, -8.004, 9.617], [-0.002, -10.67, 10.781], [-0.001, -8.007, 10.782], [-0.0, -5.339, 10.78], [-0.0, -2.668, 10.771], [-0.001, 0.001, 10.779], [2.957, -5.335, 11.468], [-2.946, -8.003, 11.467], [-2.952, -5.336, 11.449], [-2.957, -2.67, 11.461], [2.951, -8.007, 11.466], [2.945, -3.995, 12.686], [-2.96, -6.656, 12.692], [-2.944, -4.012, 12.696], [2.963, -9.354, 12.69], [2.955, -6.675, 12.683], [1.102, -4.0, 12.688], [-4.807, -6.671, 12.69], [1.096, -12.005, 12.716], [1.102, -9.342, 12.715], [1.106, -6.671, 12.698], [-1.101, -9.336, 12.721], [-1.098, -6.675, 12.715], [-1.094, -4.001, 12.694], [-1.096, -1.339, 12.696], [4.801, -6.671, 12.701], [-0.001, -10.673, 12.487], [0.003, -8.005, 12.49], [-0.001, -5.338, 12.493], [0.002, -2.67, 12.465], [0.0, -0.001, 12.487], [2.942, -5.335, 13.745], [-2.993, -7.997, 13.754], [-2.954, -5.337, 13.741], [-2.918, -2.681, 13.749], [2.971, -8.013, 13.744], [-0.16, -14.325, 15.945], [0.069, -17.734, 15.877], [-3.307, -10.671, 15.947], [-2.723, -13.36, 15.992], [-2.141, -16.1, 16.008], [-1.845, -19.517, 16.112], [-5.281, -12.462, 15.898], [-4.695, -15.163, 16.038], [1.829, -12.625, 16.141], [2.029, -15.932, 15.86], [-1.278, -8.922, 16.041], [-0.693, -11.617, 15.957], [0.239, -12.979, 18.338], [0.708, -15.961, 18.136], [-2.769, -9.04, 18.33], [-2.234, -11.892, 18.304], [-1.706, -14.772, 18.303], [-1.297, -17.692, 18.273], [-4.715, -10.812, 18.257], [-4.199, -13.644, 18.325], [-3.7, -16.51, 18.366], [2.634, -14.174, 18.359], [-6.693, -12.587, 18.341], [-0.276, -10.104, 18.347], [0.67, -11.453, 20.576], [1.162, -14.344, 20.576], [-2.283, -7.451, 20.576], [-1.79, -10.342, 20.576], [-1.298, -13.232, 20.576], [-0.806, -16.122, 20.576], [-4.251, -9.23, 20.576], [-3.759, -12.12, 20.576], [-3.267, -15.01, 20.576], [-2.775, -17.901, 20.576], [-6.219, -11.009, 20.576], [-5.727, -13.899, 20.576], [-0.314, -14.566, 22.842], [0.178, -17.456, 22.842], [-3.267, -10.564, 22.842], [-2.775, -13.454, 22.842], [-2.283, -16.344, 22.842], [-1.79, -19.235, 22.842], [-5.235, -12.343, 22.842], [-4.743, -15.233, 22.842], [1.654, -12.787, 22.842], [2.146, -15.678, 22.842], [-1.298, -8.785, 22.842], [-0.806, -11.676, 22.842]]}, "structure_relaxed_by_DFT": {"cell_angstrom": [[-5.905, -5.336, 0.0], [5.905, -8.004, 0.0], [0.0, 0.0, 28.343]], "elements": ["O", "O", "O", "O", "O", "Si", "Si", "Si", "Si", "Si", "O", "O", "O", "O", "O", "O", "O", "O", "O", "O", "Si", "Si", "Si", "Si", "Si", "O", "O", "O", "O", "O", "O", "O", "O", "O", "O", "Si", "Si", "Si", "Si", "Si", "O", "O", "O", "O", "O", "O", "O", "O", "O", "O", "Si", "Si", "Si", "Si", "Si", "O", "O", "O", "O", "O", "O", "O", "O", "O", "O", "Si", "Si", "Si", "Si", "Si", "O", "O", "O", "O", "O", "O", "O", "O", "O", "O", "Si", "Si", "Si", "Si", "Si", "O", "O", "O", "O", "O", "Pt", "Pt", "Pt", "Pt", "Pt", "Pt", "Pt", "Pt", "Pt", "Pt", "Pt", "Pt", "Pt", "Pt", "Pt", "Pt", "Pt", "Pt", "Pt", "Pt", "Pt", "Pt", "Pt", "Pt", "Pt", "Pt", "Pt", "Pt", "Pt", "Pt", "Pt", "Pt", "Pt", "Pt", "Pt", "Pt", "Pt", "Pt", "Pt", "Pt", "Pt", "Pt", "Pt", "Pt", "Pt", "Pt", "Pt", "Pt"], "positions_angstrom": [[2.952, -5.339, 5.5], [-2.952, -8.007, 5.5], [-2.952, -5.339, 5.5], [-2.952, -2.671, 5.5], [2.952, -8.007, 5.5], [2.953, -4.005, 6.499], [-2.952, -6.673, 6.499], [-2.952, -4.005, 6.499], [2.953, -9.341, 6.499], [2.953, -6.673, 6.499], [1.089, -4.004, 6.539], [-4.816, -6.672, 6.539], [1.089, -12.008, 6.539], [1.089, -9.34, 6.539], [1.089, -6.672, 6.539], [-1.088, -9.34, 6.538], [-1.088, -6.672, 6.538], [-1.088, -4.004, 6.538], [-1.088, -1.336, 6.538], [4.817, -6.672, 6.538], [0.0, -10.674, 6.781], [0.0, -8.006, 6.781], [0.0, -5.338, 6.781], [0.0, -2.67, 6.781], [0.0, -0.002, 6.781], [2.953, -5.337, 7.809], [-2.952, -8.004, 7.809], [-2.952, -5.337, 7.809], [-2.952, -2.669, 7.809], [2.953, -8.004, 7.809], [-0.0, -10.672, 8.478], [-0.0, -8.004, 8.478], [-0.0, -5.336, 8.478], [-0.0, -2.668, 8.478], [-0.0, -0.001, 8.478], [0.0, -9.338, 9.617], [0.0, -6.67, 9.617], [0.0, -4.002, 9.617], [0.0, -1.334, 9.617], [0.0, -12.006, 9.617], [-1.806, -9.338, 9.617], [-1.806, -6.67, 9.617], [-1.806, -4.002, 9.617], [4.099, -9.338, 9.617], [4.099, -6.67, 9.617], [1.806, -4.002, 9.617], [-4.099, -6.67, 9.617], [-4.099, -4.002, 9.617], [1.806, -9.338, 9.617], [1.806, -6.67, 9.617], [2.952, -5.336, 9.617], [-2.952, -8.004, 9.617], [-2.952, -5.336, 9.617], [-2.952, -2.668, 9.617], [2.952, -8.004, 9.617], [0.002, -10.661, 10.761], [0.002, -8.015, 10.762], [0.0, -5.346, 10.746], [0.001, -2.667, 10.719], [-0.0, 0.012, 10.772], [2.97, -5.336, 11.437], [-2.916, -8.003, 11.434], [-2.955, -5.337, 11.435], [-2.988, -2.672, 11.436], [2.938, -8.002, 11.438], [2.926, -3.993, 12.625], [-2.958, -6.667, 12.634], [-2.936, -4.014, 12.642], [2.978, -9.349, 12.626], [2.952, -6.666, 12.633], [1.124, -3.968, 12.584], [-4.781, -6.708, 12.602], [1.115, -11.983, 12.726], [1.11, -9.338, 12.685], [1.118, -6.689, 12.707], [-1.102, -9.333, 12.688], [-1.108, -6.694, 12.724], [-1.121, -3.968, 12.605], [-1.125, -1.377, 12.578], [4.79, -6.64, 12.694], [0.004, -10.681, 12.46], [0.004, -7.986, 12.461], [0.001, -5.298, 12.933], [0.003, -2.674, 12.388], [-0.004, -0.033, 12.834], [2.919, -5.321, 13.698], [-2.996, -8.009, 13.719], [-2.938, -5.35, 13.715], [-2.908, -2.668, 13.718], [2.993, -8.012, 13.694], [-0.165, -14.086, 15.275], [0.011, -17.917, 15.295], [-3.368, -10.618, 15.805], [-2.732, -13.37, 15.822], [-2.044, -16.109, 15.715], [-2.005, -19.461, 15.865], [-5.316, -12.451, 15.787], [-4.727, -15.1, 15.887], [1.762, -12.48, 15.947], [1.798, -15.9, 15.627], [-1.365, -8.851, 15.874], [-0.763, -11.522, 15.856], [0.144, -12.836, 18.095], [0.627, -15.715, 17.903], [-2.874, -8.804, 18.099], [-2.34, -11.712, 18.108], [-1.777, -14.605, 18.028], [-1.338, -17.443, 17.946], [-4.825, -10.575, 18.039], [-4.295, -13.483, 18.122], [-3.773, -16.345, 18.146], [2.565, -13.935, 18.144], [-6.8, -12.354, 18.11], [-0.382, -9.925, 18.144], [0.548, -11.211, 20.339], [1.04, -14.101, 20.339], [-2.405, -7.209, 20.339], [-1.912, -10.099, 20.339], [-1.42, -12.99, 20.339], [-0.928, -15.88, 20.339], [-4.373, -8.988, 20.339], [-3.881, -11.878, 20.339], [-3.389, -14.768, 20.339], [-2.897, -17.658, 20.339], [-6.341, -10.766, 20.339], [-5.849, -13.656, 20.339], [-0.436, -14.324, 22.606], [0.056, -17.214, 22.606], [-3.389, -10.322, 22.606], [-2.897, -13.212, 22.606], [-2.405, -16.102, 22.606], [-1.912, -18.992, 22.606], [-5.357, -12.1, 22.606], [-4.865, -14.99, 22.606], [1.532, -12.545, 22.606], [2.024, -15.435, 22.606], [-1.42, -8.543, 22.606], [-0.928, -11.433, 22.606]]}, "notes_on_the_results": {"warnings": ["The film lies on a thinner slab than the surface energy is for, and wasn't tried on a thicker one."]}, "run_times": ["search of a film's placings with PET-MAD (138 atoms): 79 s on 16 vCPUs (AMD EPYC).", "r²SCAN+rVV10 relaxation of a slab, 5 runs (48 to 138 atoms): 64 to 1,357 s each on 16 vCPUs (AMD EPYC).", "r²SCAN+rVV10 levels of a slab (138 atoms): 125 s on 16 vCPUs (AMD EPYC)."]}